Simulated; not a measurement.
{"formula": "Mg4MnB10", "space_group": "P6/mmm", "property": "magnetic ground state among collinear orders", "method": {"name": "r²SCAN", "program": "dft", "known_error": "On metals of V to Ni other than oxides and halides in our tests, it told rightly whether a magnet has a net moment or is an antiferromagnet in 82 of 96, made strong magnets' net moments 14% too large on average, and gave moments to 13 of 22 that have no magnetic order. Its competing phases and elements may have used any of our builds. Put on one zero, their energies agreed within 0.13 meV per atom in nine of ten, but about one magnetic run in fifty ended in another state."}, "notes": ["The moments are spins alone, and a site's is that within a sphere whose radius is about 0.4 of its atom's shortest bond.", "Plain r²SCAN's moments in the antiferromagnetic metals that we tested were about right where the measured ones are large, but 1 to 2 μB too high where those are about 2 μB or less. Plain r²SCAN also gives moments, small or large, to many metals that have no magnetic order."], "caution": "Some of these results are doubtful; see the notes after them.", "structure": {"cell": {"a": 3.05, "c": 17.184}, "sites": [["Mg", "2e", 0, 0, 0.1941], ["Mg", "2e", 0, 0, 0.3978], ["Mn", "1a", 0, 0, 0], ["B", "2d", "1/3", "2/3", 0.5], ["B", "4h", "1/3", "2/3", 0.0896], ["B", "4h", "1/3", "2/3", 0.2951]], "relaxed_in": "r²SCAN", "starting_structure": "a calculated one, made by putting other elements into a structure from the Materials Project or the Crystallography Open Database and relaxing it with the learned potential PET-OMat"}, "values": {"magnetic_order": "antiferromagnetic", "kind_of_order_is_decided_in_this_method": false, "net_moment_μB_per_formula_unit": 0.0, "site_moments_μB": {"Mn": [3.12, -3.12]}, "list_of_orders": [{"order": "parallel spins", "energy_meV_per_magnetic_atom": 0}, {"order": "the ground state's order (spins opposed in none of the Mn–Mn pairs at 3.05 Å, none at 5.29 Å and all at 17.16 Å)", "energy_meV_per_magnetic_atom": 6.3}, {"order": "spins opposed in 1/3 of the Mn–Mn pairs at 3.05 Å, 2/3 at 5.29 Å and all at 17.16 Å", "energy_meV_per_magnetic_atom": 19.3}, {"order": "spins opposed in 2/3 of the Mn–Mn pairs at 3.05 Å, 2/3 at 5.29 Å and all at 17.16 Å", "energy_meV_per_magnetic_atom": 165}]}, "ground_state": {"method": "r²SCAN", "program": "dft", "energy_above_hull_meV_per_atom": 26}, "notes_on_the_results": {"notes": ["By their coarse meshes of k-points, the list's energies can be several meV off.", "The magnetic order is undecided, since the lowest states are too close to rank with confidence. One of them has a net moment of 3.2 μB per formula unit, and the values are for another. Spins are parallel out to 16.98 Å, and opposed in all of the Mn–Mn pairs at 17.18 Å and in all at 17.45 Å. The spins form alternating (001) layers, 17.2 Å apart.", "This is the lowest state found from six collinear starts. The list's distances and energies, per Mn, are from rougher runs with fewer k-points, on the structure relaxed from parallel spins. With the two compared states relaxed and with the full k-points, this state lies 2.6 meV per Mn below parallel spins. The list leaves out further states, from +172 up."]}}